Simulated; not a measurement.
{"formula": "La2PdGa12", "space_group": "P4/nbm", "property": "optical response and colour of a metal", "method": {"name": "r²SCAN", "program": "dft", "known_error": "In our tests on 21 metals, its reflectance near 633 nm missed the measured one by 4 percentage points in the median, but by 19 to 28 in copper, TiN and AuAl₂, and in an earlier test by 38 in VN."}, "notes": ["The spectrum is that of independent particles, without local fields or spin–orbit coupling. The free electrons' damping isn't calculated, but taken as 0.1 eV. The transitions between bands are smeared by 0.1 eV, and their lifetimes, which would smooth peaks and dips, are left out.", "A reflectance is a flat surface's at normal incidence, and the colour is that of its mirror reflection in daylight. They and ε are means over polarisations. The film is free-standing and has that mean ε, and the sunlight is AM1.5G. The sphere is far smaller than the wavelength, and a value for a range is a mean over photon energy. The dip is the lowest clear local minimum from 390 to 750 nm, and its place is only rough.", "r²SCAN misplaces the f levels of La, so the transitions from or to them are unreliable.", "The lowest plasmon is taken as the first energy at which ε₁ rises through zero with an ε₂ under 2, or under 5 if that zero is sharp. The strongest peak of energy loss can lie far higher. Over 8 eV ε₁ often grazes zero, so the plasmon can be many eV wide, and another zero could have counted. Its energy hasn't been tested against measurement."], "structure": {"origin_choice": 2, "cell": {"a": 6.149, "c": 15.528}, "sites": [["La", "4h", 0.75, 0.25, 0.2455], ["Pd", "2c", 0.75, 0.25, 0], ["Ga", "4g", 0.25, 0.25, 0.1815], ["Ga", "4g", 0.25, 0.25, 0.3401], ["Ga", "8m", 0.0002, 0.9998, 0.087], ["Ga", "8m", 0.0575, 0.9425, 0.5733]], "relaxed_in": "r²SCAN", "starting_structure": "a measured one from the Crystallography Open Database"}, "values": {"unscreened_plasma_energy_of_free_electrons_eV": 3.81, "least_unscreened_plasma_energy_over_polarisations_eV": 2.22, "polarisation_of_plasmon_and_onset": "across c", "lowest_plasmon_eV": 13.87, "interband_onset_eV": null, "reflectance_percent": {"450 nm": 60, "550 nm": 58, "633 nm": 57, "650 nm": 57}, "permittivity_at_633_nm": {"ε1": 2.0, "ε2": 26}, "dip_in_reflectance": {"wavelength_nm": 650, "reflectance_percent": 57}, "interband_ε2": {"0.5 eV": 85, "0.75 eV": 52, "1 eV": 41, "1.25 eV": 38, "1.5 eV": 31, "2 eV": 26, "3 eV": 23, "5 eV": 6.4}, "colour_CIELAB": {"L*": 81, "a*": 1, "b*": -2, "C*": 2}, "sunlight_absorbed_by_an_opaque_piece_percent": 37, "daylight_through_a_10_nm_film_percent": 16, "width_of_hyperbolic_range_eV": 0.0, "absorption_of_a_small_sphere_in_water_um2_per_um3": {"400 to 700 nm": 10, "700 to 1350 nm": 3.9}, "mean_interband_ε2_from_800_to_2500_nm": 47}, "ground_state": {"method": "r²SCAN", "program": "dft", "energy_above_hull_meV_per_atom": 7, "magnetic_order": "none"}, "notes_on_the_results": {"notes": ["The free electrons' plasma energy is 3.81 eV (4.4 across c and 2.2 along c). The plasmon is given for light polarised across c, where the crystal conducts best. With the transitions between bands, the lowest plasmon lies at 13.87 eV, where that polarisation's ε₁ rises through zero and ε₂, with the free electrons' part, is 0.28.", "For light polarised across c, the ε₂ of the transitions between bands is already over 1 at 0.3 eV, the lowest energy that is looked at, so no onset is given. A clear window, in which it stays under 1 just above the plasmon, is looked for only where the plasmon lies under 5 eV.", "At 633 nm, by axis, ε is −1.4 + 24i across c and 8.7 + 29i along c. Depending on the polarisation, it reflects 58% across c and 56% along c, a contrast of 2 points.", "The absorption of a small sphere of it in water has no strong, clear peak between 0.5 and 5 eV, but rises to 66 μm² per μm³ by 5 eV. The sphere's plasmon needs ε₁ near −3.5 and a small ε₂.", "From 0.3 eV, the lowest energy that is looked at, to 2.78 eV, ε₁ is negative for one polarisation and positive for another. But to count as hyperbolic it has to be larger in size than ε₂ in both, and no such range is 0.05 eV wide. Within that stretch it comes nearest at 0.90 eV, where ε is −20 + 49i across c and 13 + 34i along c."]}, "run_times": {"this_property": ["r²SCAN single point with independent-particle optics (30 atoms, 100 k-points, 226 empty bands): 82 min on 16 vCPUs (AMD EPYC)."]}}